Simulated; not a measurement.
{"material": "amorphous Al₁O₀.₃₃N₀.₇₈ on InAs", "family": "amorphous insulators on silicon, germanium and other cubic channels", "design": {"channel": "InAs", "host": "Al", "guest": null, "share": 0.2, "nitrogen": 0.7}, "what": "one periodic stack of amorphous Al₁O₀.₃₃N₀.₇₈ and InAs(001), with two interfaces", "formula": "Al99In48As40N83O36", "method": "A stack is periodic, with two abrupt interfaces on InAs(001), and has no native oxide, interlayer, hydrogen or fixed charge. Both of the channel's faces end in In. The insulator has just enough extra anions to take the electrons of the faces' cut bonds. The insulator was melted and quenched between the faces by the learned potential PET-MAD, with every mass set to 25 u, under restraints that keep the channel whole, its back bonds free of anions, the anions apart and the film unpolarised. Then r²SCAN relaxed it for up to about eight steps at one k-point, with the channel's inner planes held, and lined up the two sides by the potentials at their atoms. The insulator's edges are medians over 6 cells of the glass alone, which PET-MAD quenched and r²SCAN relaxed. They are from PBE0 with 1/ε∞ of exact exchange, in one snapshot of PET-MAD's zero-point and 300 K vibrations. The channel's edges are HSE06's at r²SCAN's lattice, with the valence edge raised as spin–orbit coupling raises r²SCAN's. The code is our DFT code, but for the channel's lattice and spin–orbit shift and the glass's ε∞, which are VASP's.", "check_against_measurements": {"summary": "This method failed its check, against internal photoemission from one group on 12 channels and photoemission from seven groups on silicon. Between channels, a change in the insulator's conduction edge over the channel's valence edge was 0.68 eV off (root mean square), where 0.5 was allowed and predicting no change gives 0.70. A change of insulator was 0.69 eV off for electrons, against 0.64, and 0.87 for holes, against 0.92. Without silica, both were about twice as far off as predicting no change. Against internal photoemission, the conduction edges of insulators other than silica lay 0.5 eV too low on silicon, on average, and 0.5 eV too high on germanium. Barriers for holes were 0.7 eV too high on average, and Al₂O₃'s and HfO₂'s on silicon 0.9 to 2.3 eV too high. Nine of the alloy channels weren't compared, SiGe among them. The channel's gap, which the barrier for electrons subtracts, is unchecked, as are the density, the permittivity and the bonds.", "properties": {}}, "caveats": ["The potential feels no long-range field, and it sets where the ions near the interface end up, and so the interface's dipole. Melting eight pairs again in r²SCAN moved their mean barriers by up to 0.7 eV, and the standard errors leave that out.", "A stack has a gap if r²SCAN gives it over 0.3 eV at its one k-point. The others are averaged in, and the mean is unsound if they are the majority.", "By our own rule, a cell is partly crystallised if its cations' strongest Bragg peak is over half a perfect crystal's. Glassy ones have 0.15 to 0.4 of it, and some lie between.", "The hybrid's gaps of these glasses can miss those of real films by about 2 eV either way. Silica's is 9.9 eV against a measured 8.9 (Afanas'ev and Stesmans, 2000)."], "this_stack": {"electron_barrier_ev": 2.935, "hole_barrier_ev": 1.193, "r2scan_gap_at_one_k_point_ev": 0.532}, "mean_of_all_stacks": {"electron_barrier_ev": 2.73, "hole_barrier_ev": 1.398, "percent_with_a_gap": 70.0}, "partly_crystallised": false, "strongest_bragg_peak_of_the_cations": 0.2, "mean_atom_of_the_channel_faces": {"bonds_to_insulator_anions": 1.812, "bonds_to_insulator_cations": 0.438, "bonds_along_the_face": 0.125, "share_with_under_four_bonds": 0.25}, "largest_force_left_ev_angstrom": 1.195, "quench_ps": 13.8, "structure_from_learned_potential": {"lattice_angstrom": [[12.219, 0.0, 0.0], [0.0, 12.219, 0.0], [0.0, 0.0, 34.744]], "sites_fractional": [["In", 0.0115, 0.9869, 0.4173], ["In", 0.2269, 0.2044, 0.4446], ["In", 0.9741, 0.5061, 0.4423], ["In", 0.2977, 0.7332, 0.4445], ["In", 0.5251, 0.0305, 0.4241], ["In", 0.7293, 0.2201, 0.4429], ["In", 0.4912, 0.4606, 0.4273], ["In", 0.8057, 0.7884, 0.4497], ["As", 0.1218, 0.3737, 0.4045], ["As", 0.3638, 0.1286, 0.3919], ["As", 0.1543, 0.8511, 0.3916], ["As", 0.3951, 0.6221, 0.3912], ["As", 0.6453, 0.3616, 0.3926], ["As", 0.8662, 0.1234, 0.3911], ["As", 0.6401, 0.8692, 0.3993], ["As", 0.8616, 0.6329, 0.3966], ["In", 0.0027, 0.2558, 0.3533], ["In", 0.2469, 0.9952, 0.3483], ["In", 0.0003, 0.7463, 0.352], ["In", 0.2428, 0.4964, 0.3537], ["In", 0.5022, 0.2526, 0.3494], ["In", 0.7475, 0.9961, 0.3492], ["In", 0.5127, 0.76, 0.3502], ["In", 0.7537, 0.5054, 0.3498], ["As", 0.125, 0.125, 0.3077], ["As", 0.375, 0.375, 0.3077], ["As", 0.125, 0.625, 0.3077], ["As", 0.375, 0.875, 0.3077], ["As", 0.625, 0.125, 0.3077], ["As", 0.875, 0.375, 0.3077], ["As", 0.625, 0.625, 0.3077], ["As", 0.875, 0.875, 0.3077], ["In", 0.0, 0.0, 0.2638], ["In", 0.25, 0.25, 0.2638], ["In", 0.0, 0.5, 0.2638], ["In", 0.25, 0.75, 0.2638], ["In", 0.5, 0.0, 0.2638], ["In", 0.75, 0.25, 0.2638], ["In", 0.5, 0.5, 0.2638], ["In", 0.75, 0.75, 0.2638], ["As", 0.125, 0.375, 0.2198], ["As", 0.375, 0.125, 0.2198], ["As", 0.125, 0.875, 0.2198], ["As", 0.375, 0.625, 0.2198], ["As", 0.625, 0.375, 0.2198], ["As", 0.875, 0.125, 0.2198], ["As", 0.625, 0.875, 0.2198], ["As", 0.875, 0.625, 0.2198], ["In", 0.0, 0.25, 0.1758], ["In", 0.25, 0.0, 0.1758], ["In", 0.0, 0.75, 0.1758], ["In", 0.25, 0.5, 0.1758], ["In", 0.5, 0.25, 0.1758], ["In", 0.75, 0.0, 0.1758], ["In", 0.5, 0.75, 0.1758], ["In", 0.75, 0.5, 0.1758], ["As", 0.125, 0.125, 0.1319], ["As", 0.375, 0.375, 0.1319], ["As", 0.125, 0.625, 0.1319], ["As", 0.375, 0.875, 0.1319], ["As", 0.625, 0.125, 0.1319], ["As", 0.875, 0.375, 0.1319], ["As", 0.625, 0.625, 0.1319], ["As", 0.875, 0.875, 0.1319], ["In", 0.9994, 0.9999, 0.0888], ["In", 0.2414, 0.2631, 0.0892], ["In", 0.9895, 0.5128, 0.0886], ["In", 0.2534, 0.7532, 0.0849], ["In", 0.4856, 0.0151, 0.087], ["In", 0.7389, 0.2617, 0.0892], ["In", 0.5025, 0.5055, 0.0855], ["In", 0.7436, 0.7547, 0.0851], ["As", 0.1313, 0.4056, 0.0474], ["As", 0.3774, 0.1644, 0.0434], ["As", 0.1274, 0.891, 0.0395], ["As", 0.3902, 0.6394, 0.0363], ["As", 0.6351, 0.389, 0.0388], ["As", 0.8848, 0.1487, 0.0505], ["As", 0.6039, 0.882, 0.0428], ["As", 0.8773, 0.6308, 0.0367], ["In", 0.9979, 0.2868, 0.0065], ["In", 0.222, 0.0678, 0.0035], ["In", 0.0509, 0.7203, 0.0003], ["In", 0.2592, 0.5125, 0.9952], ["In", 0.463, 0.3337, 0.9942], ["In", 0.7492, 0.0194, 0.0175], ["In", 0.4937, 0.7789, 0.9828], ["In", 0.7851, 0.4764, 0.989], ["Al", 0.4346, 0.0374, 0.6192], ["N", 0.0744, 0.4827, 0.7417], ["N", 0.7511, 0.4712, 0.7409], ["Al", 0.1967, 0.4445, 0.6343], ["O", 0.3364, 0.2068, 0.8384], ["Al", 0.9818, 0.0554, 0.6375], ["O", 0.3714, 0.6608, 0.7294], ["Al", 0.8322, 0.8595, 0.6091], ["Al", 0.0299, 0.7711, 0.8063], ["Al", 0.7983, 0.3843, 0.7793], ["Al", 0.4095, 0.7813, 0.7], ["N", 0.4036, 0.6763, 0.8175], ["N", 0.9293, 0.3911, 0.9622], ["N", 0.5518, 0.8588, 0.7741], ["Al", 0.8617, 0.1826, 0.7952], ["N", 0.0439, 0.6436, 0.4709], ["N", 0.4744, 0.3006, 0.7755], ["O", 0.3507, 0.9709, 0.8026], ["O", 0.6593, 0.6399, 0.532], ["N", 0.3583, 0.1538, 0.5908], ["Al", 0.0243, 0.0883, 0.7329], ["Al", 0.2108, 0.1794, 0.7479], ["Al", 0.8544, 0.9405, 0.8525], ["O", 0.6708, 0.4287, 0.506], ["Al", 0.1835, 0.2953, 0.5244], ["O", 0.1355, 0.6562, 0.7963], ["Al", 0.0021, 0.3423, 0.7358], ["N", 0.136, 0.0365, 0.8565], ["O", 0.0878, 0.4551, 0.832], ["O", 0.7161, 0.1113, 0.5414], ["Al", 0.021, 0.3751, 0.8735], ["O", 0.0825, 0.1124, 0.4516], ["O", 0.1849, 0.8418, 0.9095], ["Al", 0.397, 0.5754, 0.8607], ["Al", 0.5388, 0.411, 0.5203], ["Al", 0.401, 0.5951, 0.7737], ["N", 0.3573, 0.7087, 0.6553], ["N", 0.9447, 0.3149, 0.7838], ["N", 0.73, 0.5399, 0.9355], ["N", 0.2513, 0.6282, 0.8746], ["N", 0.3691, 0.9112, 0.7192], ["Al", 0.8448, 0.5229, 0.8981], ["Al", 0.879, 0.9748, 0.7829], ["Al", 0.0213, 0.994, 0.5646], ["N", 0.302, 0.9491, 0.5541], ["Al", 0.4243, 0.5274, 0.5906], ["Al", 0.1124, 0.8917, 0.868], ["Al", 0.0089, 0.2945, 0.5922], ["N", 0.8911, 0.4829, 0.5029], ["Al", 0.2453, 0.7088, 0.8263], ["Al", 0.2266, 0.43, 0.7495], ["Al", 0.7305, 0.6839, 0.9225], ["O", 0.0539, 0.2837, 0.5011], ["Al", 0.5997, 0.4954, 0.9103], ["Al", 0.6456, 0.9831, 0.7671], ["Al", 0.0622, 0.7931, 0.4829], ["N", 0.474, 0.403, 0.6155], ["Al", 0.6466, 0.9619, 0.8502], ["N", 0.2116, 0.7727, 0.494], ["Al", 0.8627, 0.2907, 0.9241], ["Al", 0.8172, 0.4577, 0.6957], ["Al", 0.4575, 0.2317, 0.4937], ["N", 0.7298, 0.2596, 0.8043], ["Al", 0.9891, 0.1615, 0.486], ["Al", 0.9172, 0.723, 0.8903], ["O", 0.7794, 0.4749, 0.8186], ["O", 0.6849, 0.6924, 0.7213], ["Al", 0.4393, 0.9527, 0.7616], ["Al", 0.4682, 0.1989, 0.7351], ["O", 0.8665, 0.2441, 0.4772], ["N", 0.7331, 0.9209, 0.7283], ["Al", 0.852, 0.1261, 0.5598], ["Al", 0.3148, 0.9137, 0.9226], ["N", 0.4398, 0.3769, 0.4755], ["Al", 0.9796, 0.8588, 0.7129], ["O", 0.8432, 0.7782, 0.9315], ["Al", 0.5127, 0.6629, 0.5388], ["N", 0.0154, 0.7283, 0.6958], ["O", 0.9247, 0.1535, 0.9065], ["N", 0.5167, 0.6592, 0.5927], ["N", 0.0861, 0.2252, 0.7184], ["N", 0.3019, 0.1955, 0.5033], ["N", 0.3228, 0.0104, 0.9617], ["N", 0.9713, 0.0002, 0.6895], ["N", 0.4645, 0.2168, 0.9117], ["Al", 0.0486, 0.514, 0.9397], ["O", 0.9319, 0.6431, 0.8028], ["N", 0.5527, 0.0799, 0.8362], ["Al", 0.36, 0.1149, 0.928], ["O", 0.0766, 0.425, 0.6016], ["Al", 0.2081, 0.4818, 0.8729], ["Al", 0.7413, 0.36, 0.8494], ["Al", 0.2145, 0.1737, 0.606], ["N", 0.2214, 0.2889, 0.6462], ["N", 0.3303, 0.1643, 0.7136], ["N", 0.189, 0.7859, 0.5952], ["N", 0.7869, 0.6529, 0.8731], ["O", 0.1261, 0.2057, 0.9772], ["Al", 0.9525, 0.6165, 0.5136], ["N", 0.351, 0.4252, 0.8639], ["N", 0.8719, 0.3789, 0.8803], ["N", 0.1524, 0.6233, 0.961], ["Al", 0.0504, 0.7457, 0.5768], ["Al", 0.4485, 0.1487, 0.8655], ["O", 0.9403, 0.7519, 0.608], ["N", 0.3714, 0.017, 0.8854], ["Al", 0.5846, 0.1967, 0.7974], ["O", 0.7757, 0.5423, 0.5781], ["N", 0.2713, 0.5378, 0.5982], ["N", 0.0718, 0.6208, 0.5478], ["N", 0.5288, 0.803, 0.5214], ["O", 0.9005, 0.3382, 0.7], ["Al", 0.9074, 0.7085, 0.6592], ["O", 0.3084, 0.9915, 0.643], ["Al", 0.5113, 0.761, 0.9011], ["Al", 0.7915, 0.6202, 0.8231], ["Al", 0.0863, 0.3123, 0.807], ["N", 0.9544, 0.8784, 0.4602], ["N", 0.8775, 0.0948, 0.751], ["Al", 0.8281, 0.261, 0.6624], ["N", 0.7352, 0.3881, 0.6526], ["O", 0.6977, 0.6154, 0.6392], ["N", 0.0409, 0.8586, 0.5375], ["Al", 0.2091, 0.8398, 0.5406], ["Al", 0.0903, 0.2496, 0.669], ["N", 0.6231, 0.7839, 0.9363], ["N", 0.9086, 0.0653, 0.8275], ["N", 0.8914, 0.0014, 0.596], ["O", 0.5694, 0.1735, 0.6099], ["Al", 0.2118, 0.1658, 0.8638], ["Al", 0.1527, 0.506, 0.5668], ["N", 0.7308, 0.2249, 0.9306], ["Al", 0.3507, 0.3394, 0.81], ["Al", 0.4584, 0.9045, 0.5502], ["O", 0.3107, 0.4888, 0.7862], ["O", 0.4755, 0.9021, 0.6021], ["N", 0.7502, 0.9719, 0.8883], ["O", 0.5251, 0.5264, 0.7638], ["N", 0.0816, 0.2476, 0.8532], ["Al", 0.197, 0.9798, 0.8054], ["Al", 0.4581, 0.2741, 0.5925], ["Al", 0.7972, 0.5086, 0.6275], ["N", 0.1832, 0.562, 0.6675], ["N", 0.5483, 0.0888, 0.7558], ["Al", 0.2256, 0.9329, 0.6069], ["Al", 0.0051, 0.1209, 0.863], ["Al", 0.7421, 0.8867, 0.9339], ["N", 0.9764, 0.593, 0.9053], ["Al", 0.3556, 0.5685, 0.6879], ["Al", 0.5914, 0.155, 0.5599], ["N", 0.1245, 0.4087, 0.9115], ["Al", 0.6892, 0.8316, 0.6884], ["N", 0.5063, 0.0448, 0.5354], ["Al", 0.166, 0.6061, 0.5], ["N", 0.9745, 0.2162, 0.6379], ["N", 0.5228, 0.5192, 0.6871], ["N", 0.9673, 0.8344, 0.8574], ["O", 0.7286, 0.7931, 0.5785], ["N", 0.674, 0.6788, 0.7969], ["Al", 0.911, 0.3384, 0.515], ["Al", 0.6058, 0.6394, 0.6787], ["Al", 0.694, 0.7972, 0.7649], ["N", 0.3818, 0.7753, 0.9308], ["Al", 0.641, 0.0265, 0.5062], ["N", 0.8912, 0.2732, 0.5617], ["Al", 0.4754, 0.7677, 0.6272], ["N", 0.5874, 0.135, 0.4683], ["O", 0.4914, 0.061, 0.6653], ["N", 0.2062, 0.4439, 0.5219], ["N", 0.1173, 0.0415, 0.6051], ["N", 0.7481, 0.9228, 0.8068], ["O", 0.2865, 0.5765, 0.4714], ["Al", 0.6596, 0.5782, 0.7569], ["Al", 0.6738, 0.6561, 0.5906], ["Al", 0.5724, 0.4032, 0.6568], ["Al", 0.2376, 0.6659, 0.6289], ["Al", 0.0434, 0.5489, 0.7915], ["N", 0.5157, 0.2742, 0.5416], ["O", 0.2448, 0.1979, 0.912], ["Al", 0.4867, 0.4165, 0.7308], ["O", 0.8401, 0.7131, 0.5081], ["Al", 0.7916, 0.0909, 0.9229], ["Al", 0.2388, 0.7051, 0.9212], ["N", 0.5364, 0.8476, 0.8569], ["N", 0.5527, 0.7819, 0.6728], ["N", 0.7452, 0.139, 0.6731], ["Al", 0.3447, 0.2932, 0.6826], ["N", 0.6195, 0.3836, 0.8753], ["N", 0.1412, 0.0547, 0.7646], ["Al", 0.5396, 0.7552, 0.8141], ["N", 0.7435, 0.9117, 0.4992], ["N", 0.9035, 0.5533, 0.6647], ["Al", 0.342, 0.4747, 0.5016], ["Al", 0.8145, 0.0403, 0.7054], ["Al", 0.351, 0.0891, 0.5413], ["Al", 0.755, 0.5248, 0.5265], ["Al", 0.1882, 0.2961, 0.9434], ["Al", 0.6914, 0.7895, 0.5275], ["N", 0.2154, 0.3031, 0.7798], ["N", 0.7876, 0.9961, 0.9631], ["Al", 0.0558, 0.584, 0.696], ["N", 0.3337, 0.423, 0.7107], ["O", 0.1402, 0.2444, 0.5699], ["N", 0.5261, 0.4053, 0.943], ["N", 0.3103, 0.3739, 0.96], ["N", 0.5141, 0.2814, 0.6884], ["O", 0.5151, 0.6117, 0.8898], ["Al", 0.3598, 0.0282, 0.6901], ["Al", 0.6029, 0.2869, 0.917], ["N", 0.1694, 0.8385, 0.8222], ["N", 0.4481, 0.5257, 0.5351], ["Al", 0.4368, 0.9575, 0.8438], ["Al", 0.8978, 0.9296, 0.506], ["Al", 0.4023, 0.3625, 0.9138], ["Al", 0.5987, 0.1618, 0.664], ["N", 0.8076, 0.8237, 0.6588], ["N", 0.9483, 0.0637, 0.5229], ["O", 0.9659, 0.8624, 0.7666]]}, "structure_after_r2scan": {"lattice_angstrom": [[12.219, 0.0, 0.0], [0.0, 12.219, 0.0], [0.0, 0.0, 34.744]], "sites_fractional": [["In", 0.0038, 0.9714, 0.4181], ["In", 0.2204, 0.1831, 0.4472], ["In", 0.9728, 0.4846, 0.443], ["In", 0.3629, 0.7196, 0.473], ["In", 0.5204, 0.0178, 0.4236], ["In", 0.7194, 0.2065, 0.4475], ["In", 0.4837, 0.4453, 0.4314], ["In", 0.7997, 0.7767, 0.4466], ["As", 0.12, 0.3566, 0.4059], ["As", 0.3594, 0.12, 0.3922], ["As", 0.1522, 0.842, 0.3934], ["As", 0.3871, 0.6212, 0.4025], ["As", 0.6415, 0.3516, 0.3957], ["As", 0.8595, 0.1139, 0.3939], ["As", 0.6347, 0.8581, 0.3974], ["As", 0.863, 0.6198, 0.3965], ["In", 0.9954, 0.2464, 0.3544], ["In", 0.2381, 0.9867, 0.3488], ["In", 0.999, 0.7455, 0.3523], ["In", 0.2408, 0.495, 0.3576], ["In", 0.4979, 0.2477, 0.3506], ["In", 0.7428, 0.9916, 0.3494], ["In", 0.4974, 0.7434, 0.3522], ["In", 0.7459, 0.4976, 0.3508], ["As", 0.125, 0.125, 0.3077], ["As", 0.375, 0.375, 0.3077], ["As", 0.125, 0.625, 0.3077], ["As", 0.375, 0.875, 0.3077], ["As", 0.625, 0.125, 0.3077], ["As", 0.875, 0.375, 0.3077], ["As", 0.625, 0.625, 0.3077], ["As", 0.875, 0.875, 0.3077], ["In", 0.0, 0.0, 0.2638], ["In", 0.25, 0.25, 0.2638], ["In", 0.0, 0.5, 0.2638], ["In", 0.25, 0.75, 0.2638], ["In", 0.5, 0.0, 0.2638], ["In", 0.75, 0.25, 0.2638], ["In", 0.5, 0.5, 0.2638], ["In", 0.75, 0.75, 0.2638], ["As", 0.125, 0.375, 0.2198], ["As", 0.375, 0.125, 0.2198], ["As", 0.125, 0.875, 0.2198], ["As", 0.375, 0.625, 0.2198], ["As", 0.625, 0.375, 0.2198], ["As", 0.875, 0.125, 0.2198], ["As", 0.625, 0.875, 0.2198], ["As", 0.875, 0.625, 0.2198], ["In", 0.0, 0.25, 0.1758], ["In", 0.25, 0.0, 0.1758], ["In", 0.0, 0.75, 0.1758], ["In", 0.25, 0.5, 0.1758], ["In", 0.5, 0.25, 0.1758], ["In", 0.75, 0.0, 0.1758], ["In", 0.5, 0.75, 0.1758], ["In", 0.75, 0.5, 0.1758], ["As", 0.125, 0.125, 0.1319], ["As", 0.375, 0.375, 0.1319], ["As", 0.125, 0.625, 0.1319], ["As", 0.375, 0.875, 0.1319], ["As", 0.625, 0.125, 0.1319], ["As", 0.875, 0.375, 0.1319], ["As", 0.625, 0.625, 0.1319], ["As", 0.875, 0.875, 0.1319], ["In", 0.0002, 0.9969, 0.0887], ["In", 0.2452, 0.2584, 0.089], ["In", 0.9898, 0.5118, 0.0885], ["In", 0.2523, 0.7514, 0.0846], ["In", 0.4876, 0.0119, 0.0873], ["In", 0.7388, 0.2607, 0.09], ["In", 0.5024, 0.5046, 0.0856], ["In", 0.7453, 0.752, 0.0848], ["As", 0.1297, 0.3981, 0.049], ["As", 0.3756, 0.1526, 0.0433], ["As", 0.1199, 0.8798, 0.0397], ["As", 0.386, 0.633, 0.0373], ["As", 0.6285, 0.3798, 0.0407], ["As", 0.8796, 0.142, 0.052], ["As", 0.6002, 0.8744, 0.0439], ["As", 0.871, 0.6226, 0.037], ["In", 0.9957, 0.2754, 0.0094], ["In", 0.2158, 0.0517, 0.0049], ["In", 0.0421, 0.708, 0.9987], ["In", 0.2568, 0.4998, 0.9966], ["In", 0.456, 0.3174, 0.9964], ["In", 0.7447, 0.0128, 0.0182], ["In", 0.4848, 0.7729, 0.9842], ["In", 0.7798, 0.4601, 0.9911], ["Al", 0.4282, 0.0051, 0.6216], ["N", 0.0672, 0.4579, 0.7449], ["N", 0.7452, 0.443, 0.7438], ["Al", 0.1889, 0.4155, 0.6362], ["O", 0.3308, 0.1882, 0.8425], ["Al", 0.9735, 0.0269, 0.6411], ["O", 0.3669, 0.6327, 0.7321], ["Al", 0.8264, 0.8327, 0.6105], ["Al", 0.0247, 0.7499, 0.81], ["Al", 0.7937, 0.3597, 0.7825], ["Al", 0.3998, 0.7537, 0.7025], ["N", 0.3983, 0.6534, 0.8204], ["N", 0.9249, 0.3765, 0.9656], ["N", 0.5458, 0.8322, 0.7763], ["Al", 0.8556, 0.159, 0.7983], ["N", 0.0434, 0.6176, 0.4726], ["N", 0.4685, 0.2733, 0.778], ["O", 0.3458, 0.9485, 0.8058], ["O", 0.6529, 0.6162, 0.5283], ["N", 0.3523, 0.1222, 0.5938], ["Al", 0.0168, 0.0633, 0.7363], ["Al", 0.204, 0.154, 0.7506], ["Al", 0.8469, 0.924, 0.856], ["O", 0.6697, 0.3933, 0.5102], ["Al", 0.1785, 0.2596, 0.5275], ["O", 0.1311, 0.6353, 0.7991], ["Al", 0.9947, 0.3176, 0.7388], ["N", 0.1313, 0.0165, 0.8609], ["O", 0.0826, 0.4343, 0.835], ["O", 0.7085, 0.0757, 0.544], ["Al", 0.0151, 0.3541, 0.8762], ["O", 0.0776, 0.0896, 0.4543], ["O", 0.1767, 0.8235, 0.9135], ["Al", 0.3915, 0.5551, 0.8637], ["Al", 0.5372, 0.3738, 0.5236], ["Al", 0.3959, 0.5695, 0.7767], ["N", 0.3502, 0.6771, 0.6579], ["N", 0.9387, 0.2901, 0.7872], ["N", 0.7234, 0.5225, 0.9384], ["N", 0.2458, 0.6085, 0.8772], ["N", 0.3598, 0.8829, 0.7228], ["Al", 0.8377, 0.505, 0.9007], ["Al", 0.8734, 0.9517, 0.7871], ["Al", 0.0141, 0.9672, 0.5686], ["N", 0.2891, 0.9222, 0.5576], ["Al", 0.42, 0.4942, 0.5938], ["Al", 0.1042, 0.872, 0.8715], ["Al", 0.003, 0.2632, 0.5943], ["N", 0.8864, 0.4579, 0.5054], ["Al", 0.2405, 0.6878, 0.8288], ["Al", 0.2197, 0.4054, 0.7518], ["Al", 0.7221, 0.6662, 0.925], ["O", 0.0477, 0.2554, 0.5043], ["Al", 0.5943, 0.476, 0.913], ["Al", 0.6425, 0.9542, 0.7704], ["Al", 0.0658, 0.7668, 0.4771], ["N", 0.4697, 0.3701, 0.6182], ["Al", 0.6408, 0.9442, 0.8533], ["N", 0.2064, 0.7529, 0.4964], ["Al", 0.8571, 0.2732, 0.9279], ["Al", 0.8098, 0.4301, 0.6982], ["Al", 0.452, 0.2008, 0.495], ["N", 0.7242, 0.2369, 0.8082], ["Al", 0.982, 0.1339, 0.4888], ["Al", 0.9083, 0.705, 0.8928], ["O", 0.7751, 0.4531, 0.8214], ["O", 0.6744, 0.6594, 0.7238], ["Al", 0.4335, 0.9265, 0.7643], ["Al", 0.463, 0.1701, 0.7379], ["O", 0.8596, 0.2171, 0.4808], ["N", 0.7249, 0.8902, 0.7305], ["Al", 0.8444, 0.098, 0.5615], ["Al", 0.3076, 0.8955, 0.9248], ["N", 0.4383, 0.348, 0.4784], ["Al", 0.9756, 0.8331, 0.7173], ["O", 0.8351, 0.759, 0.9344], ["Al", 0.5081, 0.6257, 0.5408], ["N", 0.0043, 0.7027, 0.6988], ["O", 0.9202, 0.1366, 0.9102], ["N", 0.5129, 0.631, 0.5944], ["N", 0.079, 0.1998, 0.7215], ["N", 0.2971, 0.1633, 0.5054], ["N", 0.3216, 0.989, 0.9654], ["N", 0.9632, 0.973, 0.6935], ["N", 0.4607, 0.1978, 0.916], ["Al", 0.0428, 0.4967, 0.9421], ["O", 0.928, 0.6218, 0.8069], ["N", 0.5454, 0.0608, 0.8403], ["Al", 0.3569, 0.0952, 0.9315], ["O", 0.0722, 0.3936, 0.6023], ["Al", 0.2022, 0.4617, 0.8751], ["Al", 0.7361, 0.3388, 0.8521], ["Al", 0.2079, 0.142, 0.6094], ["N", 0.2139, 0.2596, 0.6491], ["N", 0.3241, 0.136, 0.7166], ["N", 0.1806, 0.7567, 0.5983], ["N", 0.7788, 0.6336, 0.8758], ["O", 0.1225, 0.1922, 0.981], ["Al", 0.9546, 0.5887, 0.5155], ["N", 0.3456, 0.4058, 0.8678], ["N", 0.8662, 0.36, 0.8839], ["N", 0.1477, 0.6063, 0.9632], ["Al", 0.0434, 0.7157, 0.5793], ["Al", 0.4431, 0.1307, 0.8692], ["O", 0.9321, 0.7225, 0.6102], ["N", 0.3666, 0.9987, 0.889], ["Al", 0.5795, 0.1709, 0.8002], ["O", 0.7619, 0.5189, 0.5804], ["N", 0.2674, 0.5075, 0.6008], ["N", 0.0736, 0.5927, 0.5494], ["N", 0.4784, 0.7578, 0.5181], ["O", 0.8946, 0.3115, 0.7024], ["Al", 0.8973, 0.6833, 0.6616], ["O", 0.3031, 0.9589, 0.6461], ["Al", 0.5054, 0.7425, 0.9035], ["Al", 0.7864, 0.5996, 0.8255], ["Al", 0.0807, 0.2895, 0.8099], ["N", 0.9518, 0.8547, 0.4609], ["N", 0.8697, 0.0693, 0.7546], ["Al", 0.8214, 0.2326, 0.6649], ["N", 0.7286, 0.3603, 0.6553], ["O", 0.6895, 0.587, 0.6429], ["N", 0.0321, 0.833, 0.5413], ["Al", 0.1928, 0.8163, 0.5433], ["Al", 0.0815, 0.2229, 0.6718], ["N", 0.6161, 0.7677, 0.9397], ["N", 0.9058, 0.0458, 0.8312], ["N", 0.8839, 0.9753, 0.599], ["O", 0.5626, 0.1385, 0.6123], ["Al", 0.2072, 0.1456, 0.8676], ["Al", 0.151, 0.4744, 0.5677], ["N", 0.7268, 0.206, 0.9374], ["Al", 0.3441, 0.3148, 0.8114], ["Al", 0.4389, 0.8691, 0.5515], ["O", 0.3057, 0.4622, 0.7888], ["O", 0.4667, 0.8684, 0.6031], ["N", 0.7431, 0.9561, 0.8923], ["O", 0.5186, 0.4978, 0.7673], ["N", 0.0778, 0.2278, 0.8569], ["Al", 0.1918, 0.9578, 0.8089], ["Al", 0.453, 0.2416, 0.5947], ["Al", 0.789, 0.4817, 0.63], ["N", 0.1717, 0.5326, 0.6693], ["N", 0.5436, 0.0609, 0.7596], ["Al", 0.2169, 0.9022, 0.6106], ["Al", 0.0011, 0.1012, 0.8665], ["Al", 0.7373, 0.8689, 0.937], ["N", 0.9674, 0.5773, 0.9097], ["Al", 0.3526, 0.5389, 0.6904], ["Al", 0.5824, 0.1165, 0.5622], ["N", 0.1182, 0.3908, 0.9143], ["Al", 0.6783, 0.8129, 0.6876], ["N", 0.4998, 0.0045, 0.5371], ["Al", 0.1681, 0.5952, 0.5018], ["N", 0.9665, 0.1874, 0.6409], ["N", 0.5148, 0.4902, 0.6898], ["N", 0.9595, 0.8164, 0.8607], ["O", 0.7218, 0.7643, 0.5796], ["N", 0.6679, 0.6551, 0.7991], ["Al", 0.9064, 0.312, 0.5177], ["Al", 0.5977, 0.6116, 0.6821], ["Al", 0.6784, 0.7635, 0.7622], ["N", 0.375, 0.7577, 0.933], ["Al", 0.6357, 0.9952, 0.5073], ["N", 0.8843, 0.2448, 0.5642], ["Al", 0.4662, 0.7369, 0.6295], ["N", 0.5813, 0.1098, 0.4713], ["O", 0.4853, 0.0293, 0.668], ["N", 0.2076, 0.4045, 0.5257], ["N", 0.1094, 0.0115, 0.6102], ["N", 0.7408, 0.9109, 0.8115], ["O", 0.2967, 0.5578, 0.4819], ["Al", 0.6532, 0.5479, 0.7604], ["Al", 0.6667, 0.6313, 0.5952], ["Al", 0.5656, 0.3735, 0.6597], ["Al", 0.2299, 0.6348, 0.6311], ["Al", 0.0391, 0.5283, 0.7939], ["N", 0.5091, 0.2373, 0.5439], ["O", 0.2408, 0.1785, 0.9161], ["Al", 0.4796, 0.3885, 0.7338], ["O", 0.8464, 0.6886, 0.5141], ["Al", 0.7892, 0.0729, 0.9264], ["Al", 0.2329, 0.6868, 0.9231], ["N", 0.5309, 0.8284, 0.8596], ["N", 0.5434, 0.7545, 0.6752], ["N", 0.7376, 0.1113, 0.6769], ["Al", 0.3378, 0.2648, 0.6852], ["N", 0.6166, 0.3626, 0.8793], ["N", 0.1336, 0.0312, 0.7683], ["Al", 0.5352, 0.7334, 0.8169], ["N", 0.7385, 0.8782, 0.5002], ["N", 0.8952, 0.527, 0.6673], ["Al", 0.3404, 0.4411, 0.5067], ["Al", 0.8077, 0.0127, 0.709], ["Al", 0.3439, 0.0591, 0.5438], ["Al", 0.75, 0.4962, 0.5285], ["Al", 0.1837, 0.2803, 0.9458], ["Al", 0.7157, 0.7503, 0.5282], ["N", 0.2091, 0.2783, 0.7827], ["N", 0.7925, 0.9751, 0.9662], ["Al", 0.0449, 0.5569, 0.6975], ["N", 0.327, 0.3952, 0.7134], ["O", 0.1326, 0.2074, 0.5725], ["N", 0.5217, 0.3872, 0.9465], ["N", 0.3047, 0.3582, 0.9633], ["N", 0.5074, 0.2517, 0.6913], ["O", 0.5088, 0.5921, 0.8932], ["Al", 0.3533, 0.9992, 0.6931], ["Al", 0.6001, 0.2672, 0.9208], ["N", 0.1635, 0.8173, 0.8265], ["N", 0.4501, 0.4874, 0.5399], ["Al", 0.4316, 0.9399, 0.847], ["Al", 0.9028, 0.8951, 0.5093], ["Al", 0.3975, 0.344, 0.9165], ["Al", 0.5913, 0.1322, 0.6667], ["N", 0.7961, 0.7968, 0.6593], ["N", 0.9426, 0.0345, 0.5257], ["O", 0.9608, 0.8395, 0.7707]]}, "definitions": "The barrier for holes is the channel's valence edge less the insulator's, and that for electrons is the insulator's conduction edge less the channel's. By our own rule, the glass's valence edge passes over one filled level for every 20 anions, which in oxides usually puts it 0.2 to 0.7 eV under the highest, and with nitrogen can put it further. Its conduction edge passes over up to as many empty levels that are spread over fewer than ten atoms.", "run_times": ["r²SCAN and HSE06 on the channel's crystal in our DFT code (8 atoms): 52 s on 16 vCPUs (AMD EPYC).", "melt, quench and vibrations of the glass with PET-MAD, 6 runs (135 atoms): 2,981 to 3,969 s each on 4 vCPUs (AMD EPYC).", "r²SCAN relaxation of the glass in our DFT code, 6 runs (135 atoms): 101 to 313 s each on 16 vCPUs (AMD EPYC, Intel Xeon).", "levels of the glass in our DFT code, once with HSE06 and twice with dielectric-dependent PBE0, 6 runs (135 atoms): 125 to 267 s each on 16 vCPUs (AMD EPYC).", "melt and quench of the insulator on the channel with PET-MAD, 10 runs (306 atoms): 746 to 2,003 s each on 16 vCPUs (AMD EPYC, Intel Xeon).", "r²SCAN relaxation of the stack in our DFT code, 10 runs (306 atoms): 301 to 736 s each on 16 vCPUs (AMD EPYC, Intel Xeon)."]}